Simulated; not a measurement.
{"formula": "Fe4Rh3Pt", "space_group": "Pmma", "property": "magnetocrystalline anisotropy and orbital moments", "method": {"name": "r²SCAN with spin–orbit coupling, in the projected form, by second variation, summed by tetrahedra, without the spins' canting", "program": "dft", "known_error": "On 20 ferromagnetic metals in our tests, given their measured structures and orders, it had the measured easy direction for 16 and the anisotropy constant within a factor of two for 10, but another order can reverse its sign. r²SCAN has no unique form for spins that can tilt. On 60 random magnets with small cells, in the DFT code but with smearing, older PAW data and coarser k-meshes, the spin–orbit part in its multicollinear form, which we trust less, differed from the projected form's by a median of 21%, and had the other sign for 6."}, "notes": ["The anisotropy field is 2K/M, the magnetic hardness is √(K/μ₀M²), and the bound on the energy product is for a coercivity as large as that field.", "With so heavy an element, second variation can be a third off a self-consistent result.", "The anisotropy is for 0 K, and includes the dipolar energy. We haven't tested the orbital moments against measurements.", "An element's sites are numbered as they come in the structure.", "The remaining notes are on the crystal's structure and ground state.", "r²SCAN puts the magnetic metals Cr, Fe and Co too low in energy beside many of their compounds, so one that has been made can seem unstable, most of all where that element is among its competing phases.", "The magnetic orders were compared without spin–orbit coupling, which is strong on Rh, and can change which is lowest.", "r²SCAN can give a metal moments that are too large, or that the real one lacks, and can choose the wrong order."], "values": {"anisotropy_constant_MJ_per_m3": 0.55, "anisotropy_energy_meV_per_magnetic_atom": 0.094, "easy_axis": "b", "hard_axis": "c", "direction_is_clear_of_the_k_point_error": true, "anisotropy_field_T": 0.78, "magnetic_hardness_parameter": 0.46, "bound_on_the_energy_product_kJ_per_m3": 629, "spin_magnetisation_T": 1.79, "orbital_moments_μB": {"spins along b": {"Fe1": 0.067, "Fe2": 0.069, "Rh1": 0.062, "Rh2": 0.065, "Rh3": 0.055, "Pt": 0.113}, "spins along a": {"Fe1": 0.06, "Fe2": 0.069, "Rh1": 0.053, "Rh2": 0.068, "Rh3": 0.059, "Pt": 0.116}}}, "structure": {"cell": {"a": 8.595, "b": 5.835, "c": 4.334}, "sites": [["Fe", "4g", 0, 0.2497, 0], ["Fe", "4k", 0.25, 0.2476, 0.4567], ["Rh", "2c", 0, 0, 0.5], ["Rh", "2e", 0.25, 0, 0.9651], ["Rh", "2f", 0.25, 0.5, 0.9468], ["Pt", "2d", 0, 0.5, 0.5]], "relaxed_in": "r²SCAN", "starting_structure": "a calculated one from the Alexandria database"}, "ground_state": {"method": "r²SCAN", "program": "dft", "energy_above_hull_meV_per_atom": 45, "magnetic_order": "ferromagnetic"}, "notes_on_the_results": {"notes": ["Spin–orbit coupling is added to the collinear state by second variation. In r²SCAN the spin moments within atomic spheres are Fe1 3.37, Fe2 3.40, Rh1 1.07, Rh2 1.10, Rh3 0.99, Pt 0.48 μB. The magnetic atoms are taken to be those of Fe1 and Fe2.", "The easiest direction is b. Spins along a cost 0.094 meV per magnetic atom more, and along c, the hardest, 0.180. The barrier between the first two is K = 0.55 MJ/m³, to within about 0.10 from the k-points and how they are summed.", "In meV per magnetic atom, the energy along a less that along b is made of +0.124 from spin–orbit coupling in second variation with smearing, −0.034 from removing the smearing and +0.004 from the dipolar fields between the atoms (without a sample's shape). Half the change in each element's spin–orbit energy is Fe +0.088, Rh −0.097, Pt +0.127. That splits what two elements cause together equally between them, and would add up to the first part if second order were exact.", "Orbital moments are means over a site's atoms, projected on orthogonalised (Löwdin) atomic orbitals, in second variation, and positive where parallel to the atom's spin.", "The dipolar part is summed over the spin density of the run without spin–orbit coupling. It leaves out each atom's field on itself, taking an atom to be all the points that lie nearest to it.", "In its projected form, r²SCAN sees the spin density only along the direction that is being tested, so a tilt of the spins away from that direction has no exchange field. Symmetry lets the spins cant when they lie along some of these directions. The projected form leaves out the energy of that canting, which can exceed the whole anisotropy, and reverse its sign.", "The finest k-mesh has 5,832 points. The directions' energies are summed on it by tetrahedra, which have no smearing but converge more slowly with the k-mesh. The density, the spin and orbital moments and the elements' shares have a Gaussian smearing of 0.1 eV. The PAW data and the cutoff, of 627 eV, are the defaults of the DFT code."]}, "run_times": {"this_property": ["r²SCAN single point (16 atoms, 216 k-points, spin-polarised): 81 s on 8 vCPUs (Intel Xeon).", "NumPy and SciPy, dipolar sum over the spin density: 12 s on 8 vCPUs (Intel Xeon).", "r²SCAN single point with force-theorem magnetic anisotropy, continued from the converged state, 2 runs (16 atoms, 216 k-points, spin-polarised): 26 min (1,728-point k-mesh for the non-self-consistent bands) and 44 min (5,832-point k-mesh for the non-self-consistent bands) on 8 vCPUs (Intel Xeon).", "Together these used 9.5 vCPU-hours."]}}